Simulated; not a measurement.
{"formula": "KF5", "space_group": "P-1", "property": "Bader charges", "method": {"name": "r²SCAN, with Bader's analysis of the density", "program": "our DFT code", "known_error": "In our tests on over 100 crystals, our DFT code's and VASP's mean charges of an element differed by 0.01 e in the median, and by about 0.3 e at most, in perchlorates, where our DFT code's match a calculation with all the electrons."}, "notes": ["Sites are numbered by element in the order of the structure's list, and are given only where an element's atoms differ by 0.05 e or more.", "A Bader charge is not an oxidation state: in a salt it's usually smaller, and in an alloy it also counts how the atoms share the space.", "Our own script averages the atoms' charges, and gives any maximum of the density on a bond between two like atoms of a non-metal or metalloid to those atoms.", "The remaining notes are on the crystal's structure and ground state.", "DFT overbinds the F₃⁻ ion. In our test of the free ion, F⁻ and F₂ bind by 1.03 eV in CCSD(T), but by 1.76 in r²SCAN and 1.24 in HSE06. So a crystal that holds it can seem more stable than it is, by about that difference for each ion. In our tests on three salts of Br₃⁻ and I₃⁻, which are measured from the solid halogens, r²SCAN and HSE06 differed by under 0.1 eV, against 0.6 to 0.7 for those of F₃⁻.", "The gap of a halide in r²SCAN is typically 25 to 35% too narrow, by our tests."], "structure": {"cell": {"a": 5.546, "b": 5.828, "c": 6.36, "alpha": 91.47, "beta": 97.33, "gamma": 112.06}, "sites": [["K", "2i", 0.207, 0.3014, 0.2379], ["F", "2i", 0.0297, 0.2631, 0.7996], ["F", "2i", 0.2182, 0.8423, 0.0702], ["F", "2i", 0.2852, 0.7399, 0.6183], ["F", "2i", 0.2871, 0.9915, 0.6182], ["F", "2i", 0.3057, 0.3739, 0.6547]], "relaxed_in": "r²SCAN", "starting_structure": "a calculated one from the Materials Project"}, "values": {"mean_charges_e": {"K": 0.93, "F": -0.19}, "charges_of_unlike_sites_e": {"F1": -0.09, "F2": -0.29, "F3": -0.08, "F4": -0.06, "F5": -0.42}, "mean_basin_volumes_Å3": {"K": 20.0, "F": 14.2}}, "ground_state": {"method": "r²SCAN", "program": "our DFT code", "energy_above_hull_meV_per_atom": 32, "magnetic_order": "none"}, "notes_on_the_results": {"notes": ["The basins leave out 3% of the cell, where the density is under 0.001 electrons per bohr³.", "The remaining notes are on the crystal's structure and ground state.", "The crystal's relaxation began in space group I4_1/a with 12 atoms in the primitive cell, and didn't keep that symmetry."]}, "run_times": {"this_property": ["Our DFT code, r²SCAN single point with Bader charges (12 atoms, 216 k-points): 55 s on 4 vCPUs (Intel Xeon)."]}}